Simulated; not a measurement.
{"formula": "AgPd6Se8", "space_group": "R-3", "property": "optical response and colour of a metal", "method": {"name": "r²SCAN", "program": "dft", "known_error": "In our tests on 21 metals, its reflectance near 633 nm missed the measured one by 4 percentage points in the median, but by 19 to 28 in copper, TiN and AuAl₂, and in an earlier test by 38 in VN."}, "notes": ["The spectrum is that of independent particles, without local fields or spin–orbit coupling. The free electrons' damping isn't calculated, but taken as 0.1 eV. The transitions between bands are smeared by 0.1 eV, and their lifetimes, which would smooth peaks and dips, are left out.", "A reflectance is a flat surface's at normal incidence, and the colour is that of its mirror reflection in daylight. They and ε are means over polarisations. The film is free-standing and has that mean ε, and the sunlight is AM1.5G. The sphere is far smaller than the wavelength, and a value for a range is a mean over photon energy.", "The lowest plasmon is taken as the first energy at which ε₁ rises through zero with an ε₂ under 2, or under 5 if that zero is sharp. The strongest peak of energy loss can lie far higher. Over 8 eV ε₁ often grazes zero, so the plasmon can be many eV wide, and another zero could have counted. Its energy hasn't been tested against measurement."], "structure": {"cell": {"a": 9.806, "c": 11.305}, "sites": [["Ag", "3a", 0, 0, 0], ["Pd", "18f", 0.0294, 0.196, 0.3853], ["Se", "6c", 0, 0, 0.2318], ["Se", "18f", 0.0137, 0.4049, 0.2528]], "relaxed_in": "r²SCAN", "starting_structure": "a calculated one from the Alexandria database"}, "values": {"unscreened_plasma_energy_of_free_electrons_eV": 2.2, "least_unscreened_plasma_energy_over_polarisations_eV": 2.07, "polarisation_of_plasmon_and_onset": "none, as they are those of the mean ε", "lowest_plasmon_eV": 18.42, "interband_onset_eV": null, "reflectance_percent": {"450 nm": 52, "550 nm": 55, "633 nm": 54, "650 nm": 54}, "permittivity_at_633_nm": {"ε1": -1.4, "ε2": 19}, "interband_ε2": {"0.5 eV": 42, "0.75 eV": 29, "1 eV": 32, "1.25 eV": 28, "1.5 eV": 23, "2 eV": 19, "3 eV": 7.4, "5 eV": 5.3}, "plasmonic_quality_−ε1/ε2_at_633_nm": 0.07, "colour_CIELAB": {"L*": 79, "a*": -1, "b*": 3, "C*": 3}, "sunlight_absorbed_by_an_opaque_piece_percent": 45, "daylight_through_a_10_nm_film_percent": 28, "width_of_hyperbolic_range_eV": 0.0, "absorption_of_a_small_sphere_in_water_um2_per_um3": {"400 to 700 nm": 22, "700 to 1350 nm": 5.6}, "mean_interband_ε2_from_800_to_2500_nm": 29}, "ground_state": {"method": "r²SCAN", "program": "dft", "energy_above_hull_meV_per_atom": 106, "magnetic_order": "none"}, "notes_on_the_results": {"notes": ["The free electrons' plasma energy is 2.20 eV (2.3 across c and 2.1 along c). The mean ε₁ first rises through zero at 0.62 eV, but with an ε₂ of 32 that is too damped to count as a plasmon. The lowest zero that is sharp, or has little loss, is the plasmon at 18.42 eV. By axis, the lowest plasmons are: 4.32 eV (a zero at 0.60 eV is too damped) across c and none under 8 eV (a zero at 0.67 eV is too damped) along c.", "Up to 8 eV, the mean ε₂ of the transitions between bands has a local peak of 6.1 at 5.2 eV. It is already over 1 at 0.3 eV, the lowest energy that is looked at, so no onset is given. A clear window, in which it stays under 1 just above the plasmon, is looked for only where the plasmon lies under 5 eV.", "At 633 nm, depending on the polarisation, it reflects 52% across c and 57% along c, a contrast of 5 points.", "Between 0.5 and 5 eV, a small sphere of it in water absorbs with its most prominent peak at 4.20 eV, where its cross-section for each volume is 68 μm² per μm³ and ε is −0.59 + 4.4i for the polarisation that absorbs most. The sphere's plasmon needs ε₁ near −3.5 and a small ε₂.", "From 6.56 eV to 7.12 eV, ε₁ is negative for one polarisation and positive for another, and that is the widest of several such stretches. But to count as hyperbolic it has to be larger in size than ε₂ in both, and no such range is 0.05 eV wide. Within that stretch it comes nearest at 6.81 eV, where ε is 0.29 + 3.3i across c and −0.35 + 4.2i along c."]}, "run_times": {"this_property": ["r²SCAN single point with independent-particle optics (15 atoms, 196 k-points, 98-point k-mesh for the optics, 249 bands, k·p interpolation between the k-points): 61 s on 16 vCPUs (Intel Xeon)."]}}